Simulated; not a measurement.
{"subject": "Diffusion of one Bi adatom on Cu(100)", "series": ["Adatoms on Cu(100), in which the adatom changes", "Bi adatoms on metals' fcc (100) faces, in which the substrate's metal changes"], "substrate": "The cell has Cu₈₀ and one adatom, in 10.07 × 10.07 Å at 90°, and is 22.6 Å high. It was cut from the fcc crystal (a = 3.561 Å in r²SCAN+rVV10), with close-packed rows along x, and its lowest 32 atoms are held. The clean slab was relaxed in each semilocal method, also from one random shake, which found nothing lower by over 0.02 eV. No other reconstruction was tried, whatever the real face does.", "method": {"r²SCAN+rVV10": "Plane-wave PAW in the DFT code, with a cutoff of 450 eV (the middle of a smooth one), 3 × 3 k-points centred on Γ, Gaussian smearing of 0.15 eV extrapolated to zero, and a dipole correction. Sites and saddles were run without spin, unless a test of each found a lower magnetic state. Each site and saddle is converged to 0.03 eV/Å on DFT's own forces, and each saddle's DFT curvature along its path is negative or nearly zero, unless a doubt says otherwise. Forces had an SCF tolerance of 1e-6 eV an atom, which is looser than the default. Each energy had the default, and the program's search for lower electronic states.", "PBEsol": "Converged in the same way at its own lattice constant (+0.1%), with a cutoff of 420 eV. Its points began at r²SCAN+rVV10's, and it had no search of its own for other sites or paths.", "RPBE": "Converged in the same way at its own lattice constant (+3.2%), with a cutoff of 420 eV. Its points began at r²SCAN+rVV10's, and it had no search of its own for other sites or paths.", "search": "The learned potential PET-MAD-S v1.6.0 and then PET-OMAD-S v1.0.0, corrected to this case's 14 r²SCAN+rVV10 points, proposed the structures. From 5 unlike places it found 1 site and traced 1 path between sites, and 2 exchanges with one surface atom, of which DFT followed the lowest if it came within about 0.6 eV of the hops. Every energy here is DFT's, but which sites a saddle joins, and the stability of each point in other directions, rest on that corrected potential.", "left_out": "The energies have no zero-point or thermal part, and no spin–orbit coupling. The cell is neutral, and the surface has no defects but those named."}, "known_errors": ["Against 87 measured barriers on flat faces, mostly of metals, r²SCAN+rVV10's median error is 26% (0.08 eV), more often too high than too low, which misses our mark of 20%. Between cases that share an adatom or a substrate and differ by over 0.1 eV, it has the right order in 169 of 186 pairs, with a mean error of 47% of the mean difference. The measurements have errors too, and those of different laboratories sometimes differ severalfold. On the 67 that all three have, the median errors are 25% in r²SCAN+rVV10, 26% in PBEsol and 19% in RPBE.", "Against 26 measured adsorption energies of metal atoms, nearly all on metals, r²SCAN+rVV10's median error is 26% (0.53 eV; always guessing the measured median gives 15%), and it binds too strongly in 21. That misses our mark of 10%.", "A harder search from other starts, begun on another potential, was made for 24 random cases of this sort. It changed none of 31 barriers by over 0.03 eV, and 2 more had a value in only one of the searches. Rearranged structures are only met by chance, and it met one over 0.1 eV below the usual search's lowest in 1 of those cases. In one its lowest site was 1.6 eV (20%) higher.", "In 15 random cases on flat metals, two more layers with a finer k-mesh and more vacuum changed barriers by a mean of 0.01 eV (2% of their mean size) and at most 0.03 eV, and adsorption energies by a mean of 0.04 eV (1% or less of their mean size) and at most 0.14 eV. In 1 case the larger cell gave no barrier. In one more the two cells' lowest sites were unlike structures, 2.8 eV apart.", "In 11 random cases on flat metals, a wider cell changed barriers by a mean of 0.01 eV (3% of their mean size) and at most 0.07 eV, and adsorption energies by a mean of 0.04 eV (1% of their mean size) and at most 0.11 eV. In one more the two cells' lowest sites were unlike structures, 1.1 eV apart."], "meanings": "An adsorption energy is from the clean slab and the free atom, and is negative where the atom binds. A barrier for hopping is the highest saddle on the lowest route that was found from the adatom's lowest site to a copy of it, less that site's energy. A structure counts as rearranged, and not as a site, if an atom of the slab has left its place, or if the adatom lies over 2 Å below where it would touch the slab from above (by covalent radii). In an exchange the adatom takes a surface atom's place, and that atom becomes the adatom. Its barrier also counts from the lowest site.", "energies_eV": {"barrier for hopping, in the easiest direction": {"r²SCAN+rVV10": 0.552, "PBEsol": 0.555, "RPBE": 0.499}, "barrier for exchange with a surface atom": {"r²SCAN+rVV10": 1.046, "PBEsol": 1.023, "RPBE": 0.861}, "adsorption energy": {"r²SCAN+rVV10": -3.382, "PBEsol": -3.662, "RPBE": -2.672}}, "agreement_between_methods": ["The barrier for hopping spans 0.056 eV among these 3 methods, or 10% of their mean size.", "The adsorption energy spans 0.990 eV among these 3 methods, or 31% of their mean size.", "Of the easiest hop and exchange, the easiest hop is lower in r²SCAN+rVV10, PBEsol and RPBE.", "They agree on the sign of each energy that more than one of them gives."], "rates_per_second": {"about": "At 25, 100, 250 and 400 °C, for crossing one copy of that saddle from the site that its barrier counts from, by transition-state theory with no tunnelling or recrossing. Every method takes r²SCAN+rVV10's prefactors, which treat the adatom alone, on a held slab, as a quantum harmonic oscillator. The prefactors haven't been checked against measurements, and an error of 0.1 eV in a barrier changes a rate 49-fold at 25 °C and 5.6-fold at 400 °C.", "hopping, in the easiest direction": {"prefactor": "1.7e12, 1.7e12, 1.7e12, 1.7e12 (from vibrations of 1.9, 1.9 and 3.3 THz at the site, and 2.0 and 3.5 THz across the saddle)", "r²SCAN+rVV10": "8.0e2, 6.0e4, 8.2e6, 1.3e8", "PBEsol": "7.1e2, 5.4e4, 7.7e6, 1.2e8", "RPBE": "6.3e3, 3.1e5, 2.7e7, 3.1e8", "fastest_over_slowest": "8.8, 5.7, 3.5, 2.6"}, "exchange with a surface atom": {"prefactor": "1.7e12, 1.7e12, 1.7e12, 1.7e12 (assumed to be that for hopping in the easiest direction, so these rates may be tenfold off or more)", "r²SCAN+rVV10": "3.6e-6, 1.3e-2, 1.4e2, 2.5e4", "PBEsol": "8.7e-6, 2.6e-2, 2.4e2, 3.7e4", "RPBE": "4.8e-3, 4.0e0, 8.6e3, 6.1e5", "fastest_over_slowest": "1.3e3, 3.2e2, 61, 24"}}, "routes_in_r²SCAN+rVV10": {"barrier for hopping, in the easiest direction": "Routes of this height span the whole plane. On the corrected potential one of them has 1 move, of 2.5 Å, and advances by (2.5, 0.0) Å.", "barrier for exchange with a surface atom": "On the corrected potential the Cu atom that is pushed out ends 4.1 Å from where the adatom was."}, "sites_and_saddles_in_r²SCAN+rVV10": {"lowest site": {"place": "a fourfold hollow", "nearest_neighbours_A": "1 Cu at 2.63, 3 Cu at 2.64", "height_over_the_clean_slab's_outermost_atom_A": 1.93, "most_displaced_atom_of_the_slab": "Cu, by 0.07 Å", "adatom's_Bader_charge_e": 0.07, "adatom's_Hirshfeld_moment_muB": 0.0, "change_in_the_work_function_eV": -0.09, "atoms_around_the_adatom_A": "Bi 0.00 0.00 0.00; Cu 1.30 1.29 -1.89; Cu -1.30 1.29 -1.89; Cu 1.30 -1.30 -1.89; Cu -1.30 -1.30 -1.89; Cu 0.00 -0.01 -3.66"}, "saddle of the hop": {"energy_over_the_lowest_site_eV": 0.552, "place": "a bridge", "nearest_neighbours_A": "1 Cu at 2.50, 1 Cu at 2.51", "height_over_the_clean_slab's_outermost_atom_A": 2.03, "most_displaced_atom_of_the_slab": "Cu, by 0.13 Å", "adatom's_Bader_charge_e": 0.09, "adatom's_Hirshfeld_moment_muB": 0.0, "change_in_the_work_function_eV": -0.12, "adatom's_rough_share_of_the_motion_along_the_path": 0.92, "atoms_around_the_adatom_A": "Bi 0.00 0.00 0.00; Cu -1.37 0.00 -2.10; Cu 1.37 0.00 -2.10; Cu -1.25 2.48 -1.97; Cu 1.26 -2.48 -1.97; Cu -1.25 -2.48 -1.97; Cu 1.26 2.48 -1.97; Cu 0.00 1.26 -3.78; Cu 0.00 -1.26 -3.78"}, "saddle of the exchange": {"energy_over_the_lowest_site_eV": 1.046, "nearest_neighbours_A": "1 Cu at 2.56, 2 Cu at 2.57, 1 Cu at 2.93", "height_over_the_clean_slab's_outermost_atom_A": 1.46, "most_displaced_atom_of_the_slab": "Cu, by 2.11 Å, with its neighbours 2 Cu at 2.32, 1 Cu at 2.38, 1 Bi at 2.56 Å", "adatom's_Bader_charge_e": 0.1, "adatom's_Hirshfeld_moment_muB": 0.0, "change_in_the_work_function_eV": -0.13, "adatom's_rough_share_of_the_motion_along_the_path": 0.43, "atoms_around_the_adatom_A": "Bi 0.00 0.00 0.00; Cu -1.81 -1.81 -0.10; Cu 1.97 -0.76 -1.46; Cu -0.76 1.97 -1.46; Cu 1.81 1.81 -1.42; Cu 0.55 0.55 -3.14; Cu -0.59 -3.24 -1.47; Cu -3.24 -0.59 -1.47; Cu 0.60 -1.92 -3.17; Cu -1.92 0.60 -3.17; Cu 1.89 -3.23 -1.47; Cu -3.23 1.89 -1.47; Cu -1.88 -1.88 -3.13"}, "end of the exchange": {"nearest_neighbours_A": "1 Cu at 2.63, 2 Cu at 2.64, 2 Cu at 2.83, 1 Cu at 3.00, 2 Cu at 3.07", "height_over_the_clean_slab's_outermost_atom_A": 0.85, "most_displaced_atom_of_the_slab": "Cu, by 2.82 Å, with its neighbours 1 Cu at 2.29, 2 Cu at 2.45, 1 Bi at 2.63 Å", "place": "in the place of the atom that it pushed out", "adatom's_Bader_charge_e": 0.1, "adatom's_Hirshfeld_moment_muB": 0.0, "change_in_the_work_function_eV": -0.22, "atoms_around_the_adatom_A": "Bi 0.00 0.00 0.00; Cu -1.75 -1.75 0.87; Cu 2.50 -0.18 -0.83; Cu -0.18 2.50 -0.83; Cu -0.22 -2.71 -0.79; Cu -2.71 -0.22 -0.79; Cu 1.10 1.10 -2.57; Cu 1.05 -1.39 -2.52; Cu -1.39 1.05 -2.52; Cu -1.43 -1.43 -2.58; Cu 2.36 2.36 -0.85; Cu 2.32 -2.69 -0.84; Cu -2.69 2.32 -0.84; Cu -2.78 -2.78 -0.90"}}, "clean_surface": {"work_function_eV": {"r²SCAN+rVV10": 4.6, "PBEsol": 4.63, "RPBE": 4.31}, "top_layer's_d_band_centre_from_the_Fermi_level_eV": {"r²SCAN+rVV10": {"Cu": -2.51}}}, "free_atom": {"moment_muB": {"r²SCAN+rVV10": 3.0, "PBEsol": 3.0, "RPBE": 3.0}}, "run_times": ["r²SCAN+rVV10 relaxation of a bulk metal in the DFT code (1 atoms): 8 s on 8 vCPUs (AMD EPYC).", "r²SCAN+rVV10 relaxation of a clean slab (80 atoms): 375 s on 16 vCPUs (AMD EPYC).", "search for sites and paths on the learned potential PET-MAD-S v1.6.0 (81 atoms): 199 s on 8 vCPUs (AMD EPYC).", "r²SCAN+rVV10 single points that steer the search in the DFT code, 2 runs (81 atoms): 108 to 196 s each on 16 vCPUs (AMD EPYC).", "search for sites and paths on the learned potential PET-OMAD-S v1.0.0, corrected to the DFT points so far, 2 runs (81 atoms): 183 to 266 s each on 8 vCPUs (AMD EPYC).", "r²SCAN+rVV10 points that settle a minimum, and its search for lower states, in the DFT code, 2 runs (81 atoms): 444 to 1,633 s each on 16 vCPUs (Intel Xeon).", "r²SCAN+rVV10 points that settle a saddle, and its search for lower states, in the DFT code, 2 runs (81 atoms): 614 to 622 s each on 16 vCPUs (Intel Xeon).", "r²SCAN+rVV10 single point of a clean slab, with the search for lower states, in the DFT code (80 atoms): 395 s on 16 vCPUs (AMD EPYC).", "r²SCAN+rVV10 states of a free atom in the DFT code (1 atoms): 44 s on 8 vCPUs (AMD EPYC).", "r²SCAN+rVV10 single points for the adatom's vibrations in the DFT code, 2 runs (81 atoms): 230 to 252 s each on 16 vCPUs (Intel Xeon).", "PBEsol relaxation of a bulk metal in the DFT code (1 atoms): 7 s on 8 vCPUs (AMD EPYC).", "PBEsol relaxation of a clean slab, 2 runs (80 atoms): 21 to 191 s each on 16 vCPUs (AMD EPYC).", "PBEsol single point of a clean slab, with the search for lower states, in the DFT code (80 atoms): 195 s on 16 vCPUs (AMD EPYC).", "PBEsol states of a free atom in the DFT code (1 atoms): 13 s on 8 vCPUs (AMD EPYC).", "PBEsol points that settle a minimum, and its search for lower states, in the DFT code (81 atoms): 261 s on 16 vCPUs (Intel Xeon).", "PBEsol points that settle a saddle, and its search for lower states, in the DFT code, 2 runs (81 atoms): 276 to 346 s each on 16 vCPUs (AMD EPYC, Intel Xeon).", "RPBE relaxation of a bulk metal in the DFT code (1 atoms): 6 s on 8 vCPUs (AMD EPYC).", "RPBE relaxation of a clean slab, 2 runs (80 atoms): 19 to 221 s each on 16 vCPUs (AMD EPYC).", "RPBE single point of a clean slab, with the search for lower states, in the DFT code (80 atoms): 235 s on 16 vCPUs (AMD EPYC).", "RPBE states of a free atom in the DFT code (1 atoms): 14 s on 8 vCPUs (AMD EPYC).", "RPBE points that settle a minimum, and its search for lower states, in the DFT code (81 atoms): 326 s on 16 vCPUs (AMD EPYC).", "RPBE points that settle a saddle, and its search for lower states, in the DFT code, 2 runs (81 atoms): 353 to 377 s each on 16 vCPUs (AMD EPYC, Intel Xeon)."]}